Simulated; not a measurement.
{"molecule": "CH2", "what": "The cross section and rate for the ionisation of methylene by electrons, with its polarisability, in the gas", "formula": "CH2", "about": "Each species is calculated as one molecule in vacuum, in its lowest form found. Molecules are chosen to fill series, and some have never been made.", "series": ["The ions of MH2, in the gas", "The ions of CHX, in the gas", "The ions of CX2, in the gas", "The ions of CHₙ, in the gas", "The ions of CH2Fₙ, in the gas", "The ions of CH₂₋ₙFₙ, in the gas", "The ions of CH2Clₙ, in the gas", "The ions of CH₂₋ₙClₙ, in the gas", "The ions of CH2Brₙ, in the gas", "The ions of CH₂₋ₙBrₙ, in the gas", "The ions of CH2Iₙ, in the gas", "The ions of CH₂₋ₙIₙ, in the gas"], "method": {"structure": "The lowest form found of the neutral, a triplet, from starts that the learned potential OrbMol-v2 proposed. It was relaxed in ωB97X-D3(BJ), in PySCF.", "cross_section": "The binary-encounter-Bethe (BEB) model of Kim and Rudd (Phys. Rev. A 50, 3954), a formula with no fitted constant, on the binding and kinetic energies of Hartree–Fock orbitals from PySCF 2.15.1. Those are in def2-TZVP. The level with the largest share (100%) of the orbital that ωB97X-D3(BJ)'s ion lacks is moved to ωB97M-V's vertical ionisation energy, as is any that lies above that, and the others keep Hartree–Fock's energies, which are often too deep. The rates depend strongly on those levels, so they're rougher than the peak. It's the total over all the ions that a collision gives, but leaves out excitation followed by autoionisation. Orbitals of like energies are listed together.", "on_G₀W₀'s_levels": "The same sum, on ωB97X-D3(BJ)'s orbitals in that basis, with their binding energies from PySCF's G₀W₀ (density-fitted, by analytic continuation), and with no level moved. Each estimates a band of the photoelectron spectrum, without spin–orbit coupling, though beyond about 20 eV a real band often breaks up into satellites. Levels that DFT puts deeper than 40 eV only keep DFT's energies, and are marked so. A level's make-up is Löwdin's, in the free atoms' orbitals. Each spin has levels of its own, which only roughly stand for the ion's multiplets.", "dipole_and_polarisability": "ωB97M-V without its VV10 term, in PySCF, with all electrons in x2c-TZVPPall and diffuse functions. The polarisability is the electronic part alone, from the dipole in small static fields."}, "checks_against_measurements": ["On 13 measured peak cross sections of main-group molecules (etchants, CO2 and halides of Si, Ga, Ge and Sn), BEB on Hartree–Fock's levels is off by a mean of 1.54 Å² (20.6%), and it misses the limits that were set beforehand (20% in values, 50% in their differences, and 85% of those with the right sign). Its mean signed error is -9.8%, and its largest is 3.71 Å². Its differences between related molecules are 38% off, and 10 of the 11 that are clearly not zero have the right sign. On those 13, BEB on G₀W₀'s levels is off by 22.7%, and misses the limits too. On 7 more (alcohols, oxides of nitrogen and C2H2), which are too few to judge, the two are off by 12.5% and 20.6%, or 16.1% and 19.5% with a rough value for SiMe4.", "The rates, and the cross sections away from the peak, aren't checked.", "On 240 measured photoelectron bands up to 20 eV, of 50 small closed-shell molecules with no metal (matched in order), G₀W₀ is off by a mean of 0.24 eV (1.6%) and at most 1.0 eV, which passes the limit of 3% that was set beforehand. On 58 measured first bands of closed shells, many with heavy atoms, G₀W₀ is off by a mean of 0.15 eV (1.3%) and at most 0.5 eV, which passes the limit of 3% that was set beforehand. Radicals' aren't checked.", "On 16 measured polarisabilities (of hydrides, halides, three metallocenes and OsO4), ωB97M-V is off by a mean of 0.31 Å³ (3.6%), which passes the limit of 6% that was set beforehand, as do its trends. It had no case like this one, so this counts as unchecked."], "vertical_ionisation_energy_eV": {"ωB97M-V": 10.32, "PBE0-D3(BJ)": 10.53, "r²SCAN-D4": 10.65, "B2GP-PLYP-D3(BJ)": 10.29, "CCSD(T)": 10.38}, "Hartree–Fock_orbitals_[binding_eV,kinetic_eV,electrons]": [[11.1, 31.5, 1, "moved to the ionisation energy"], [12.2, 31.7, 1], [16.0, 25.9, 1], [16.8, 27.4, 1], [21.1, 32.2, 1], [25.8, 37.9, 1], [305.9, 436.1, 2]], "BEB_cross_section_Å²": {"12 eV": 0.105, "15 eV": 0.401, "20 eV": 0.964, "30 eV": 1.86, "50 eV": 2.6, "70 eV": 2.75, "100 eV": 2.66, "200 eV": 2.09, "500 eV": 1.21, "1000 eV": 0.731}, "its_peak": {"eV": 72, "Å²": 2.75}, "BEB_rate_coefficient_for_Maxwellian_electrons_m³_per_s": {"kT = 2 eV": {"value": 6.3e-17, "with_the_methods'_highest_and_lowest_ionisation_energies": [5.4e-17, 6.4e-17]}, "kT = 3 eV": {"value": 5.3e-16, "with_the_methods'_highest_and_lowest_ionisation_energies": [4.8e-16, 5.3e-16]}, "kT = 5 eV": {"value": 3.5e-15, "with_the_methods'_highest_and_lowest_ionisation_energies": [3.3e-15, 3.5e-15]}, "kT = 10 eV": {"value": 1.9e-14, "with_the_methods'_highest_and_lowest_ionisation_energies": [1.8e-14, 1.9e-14]}}, "on_G₀W₀'s_levels": {"G₀W₀_levels_[binding_eV,kinetic_eV,electrons,make-up]": [[10.3, 31.6, 1, "99% C 2p"], [11.4, 32.3, 1, "88% C 2p"], [15.8, 26.6, 1, "56% C 2p, 40% H 1s"], [16.6, 27.7, 1, "58% C 2p, 36% H 1s"], [20.5, 34.3, 1, "53% C 2s, 43% H 1s"], [22.7, 37.7, 1, "62% C 2s, 36% H 1s"], [280.4, 435.6, 2, "100% C 1s", "DFT's"]], "BEB_cross_section_Å²": {"12 eV": 0.131, "15 eV": 0.457, "20 eV": 1.05, "30 eV": 2.01, "50 eV": 2.76, "70 eV": 2.9, "100 eV": 2.8, "200 eV": 2.19, "500 eV": 1.27, "1000 eV": 0.763}, "its_peak": {"eV": 72, "Å²": 2.9}, "BEB_rate_coefficient_for_Maxwellian_electrons_m³_per_s": {"kT = 2 eV": 7.1e-17, "kT = 3 eV": 5.9e-16, "kT = 5 eV": 3.9e-15, "kT = 10 eV": 2e-14}, "agreement": "Its first level, at 10.34 eV, is within 1% of ωB97M-V's vertical ionisation energy. Its peak is 5% above that on Hartree–Fock's levels, and its rate at kT = 3 eV is 12% above theirs."}, "in_ωB97M-V": {"dipole_moment_D": 0.63, "mean_polarisability_Å³": 2.26}, "atoms_in_ωB97X-D3(BJ)_Å": "C 0.000 0.000 0.000; H -1.030 -0.121 0.307; H 0.667 -0.536 -0.661", "run_times": ["ωB97X-D3(BJ) relaxations of a neutral species, with its vibrations, and its single points in four functionals and with spin–orbit coupling, and its ions at that structure, its Hartree–Fock orbitals and its dipole in small fields, in PySCF (3 atoms): 29 s on 4 vCPUs (AMD EPYC).", "ωB97X-D3(BJ) single points of a neutral and its cation, with the neutral's Hartree–Fock orbitals and G0W0 levels, in PySCF (3 atoms): 11 s on 4 vCPUs (AMD EPYC)."]}